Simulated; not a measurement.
{"formula": "Ru2I3Br3", "space_group": "Pm", "property": "Bader charges", "method": {"name": "r²SCAN+rVV10, with Bader's analysis of the density", "program": "our DFT code", "known_error": "In our tests on over 100 crystals, our DFT code's and VASP's mean charges of an element differed by 0.01 e in the median, and by about 0.3 e at most, in perchlorates, where our DFT code's match a calculation with all the electrons."}, "notes": ["Sites are numbered by element in the order of the structure's list, and are given only where an element's atoms differ by 0.05 e or more.", "A Bader charge is not an oxidation state: in a salt it's usually smaller, and in an alloy it also counts how the atoms share the space.", "Our own script averages the atoms' charges, and gives any maximum of the density on a bond between two like atoms of a non-metal or metalloid to those atoms.", "Electrons between the atoms, as in an electride, count as an atom's unless the density has a maximum there.", "The values leave out spin–orbit coupling."], "caution": "The crystal's structure or ground state is in some doubt; see the notes after the results.", "structure": {"cell": {"a": 6.656, "b": 6.01, "c": 6.795, "beta": 118.68}, "sites": [["Ru", "2c", 0, 0.2755, 0], ["I", "1a", 0.0133, 0, 0.6938], ["I", "1a", 0.3177, 0, 0.3097], ["I", "1b", 0.6612, 0.5, 0.675], ["Br", "1a", 0.7128, 0, 0.0067], ["Br", "1b", 0.3099, 0.5, 0.9981], ["Br", "1b", 0.9828, 0.5, 0.3014]], "relaxed_in": "r²SCAN+rVV10", "starting_structure": "a calculated one from the Open Quantum Materials Database"}, "values": {"mean_charges_e": {"Ru": 0.64, "I": -0.12, "Br": -0.31}, "charges_of_unlike_sites_e": {"I1": -0.12, "I2": -0.15, "I3": -0.07, "Br1": -0.35, "Br2": -0.28, "Br3": -0.31}, "mean_basin_volumes_Å3": {"Ru": 14.8, "I": 38.2, "Br": 31.4}}, "ground_state": {"method": "r²SCAN+rVV10", "program": "our DFT code", "energy_above_hull_meV_per_atom": 6, "magnetic_order": "none"}, "notes_on_the_results": {"notes": ["The remaining notes are on the crystal's structure and ground state.", "The ground state's bands, in r²SCAN+rVV10, touch or overlap only slightly, and that functional can close a real gap.", "Spin–orbit coupling takes the ground state's density of states at the Fermi level from 0.18 to 0.00 per eV per atom."]}, "run_times": {"this_property": ["Our DFT code, r²SCAN+rVV10 single point with Bader charges (8 atoms, 360 k-points): 10 s on 16 vCPUs (AMD EPYC)."]}}